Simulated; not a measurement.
{"formula": "Mn2AuS4", "space_group": "Fd-3m", "property": "magnetocrystalline anisotropy and orbital moments", "method": {"name": "r²SCAN with spin–orbit coupling, by second variation with a local stand-in for r²SCAN's exchange–correlation kernel in the spins' response", "program": "dft", "known_error": "We haven't tested its orbital moments against measurements."}, "notes": ["Orbital moments are means over a site's atoms, within atomic spheres, in second variation, and positive where parallel to the atom's spin.", "The finest k-mesh has 216 points, with 147 empty bands and a smearing of 0.1 eV.", "The remaining notes are on the crystal's structure and ground state.", "Without a U, r²SCAN can turn an insulating sulfide or selenide with moments into a metal, as r²SCAN did GaV₄S₈ in our tests, though most such metals had no gap in HSE06 either.", "r²SCAN can give a metal moments that are too large, or that the real one lacks, and can choose the wrong order."], "structure": {"origin_choice": 2, "cell": {"a": 10.167}, "sites": [["Mn", "16c", 0, 0, 0], ["Au", "8b", 0.375, 0.375, 0.375], ["S", "32e", 0.2375, 0.2375, 0.2375]], "relaxed_in": "r²SCAN", "starting_structure": "a calculated one from the Alexandria database"}, "values": {"anisotropy_constant_MJ_per_m3": null, "spin_magnetisation_T": 0.62, "orbital_moments_μB": {"spins along a": {"Mn": -0.008, "Au": 0.057, "S": -0.004}}}, "ground_state": {"method": "r²SCAN", "program": "dft", "energy_above_hull_meV_per_atom": 47, "magnetic_order": "ferromagnetic"}, "notes_on_the_results": {"notes": ["Spin–orbit coupling is added to the collinear state by second variation. In r²SCAN the spin moments within atomic spheres are Mn 3.59, Au −0.12, S −0.12 μB.", "The crystal and its order are cubic, so to second order in the coupling no direction is favoured. The fourth-order constant that is left isn't calculated. In a metal it is usually some hundredths of a MJ/m³, but can be much more where an atom has a large orbital moment."]}, "run_times": {"this_property": ["r²SCAN single point with force-theorem magnetic anisotropy (14 atoms, 6×6×6 k-mesh, spin-polarised): 55 s on 16 vCPUs (AMD EPYC)."]}}